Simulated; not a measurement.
{"formula": "CaF2", "space_group": "Fm-3m", "property": "point defect", "of": {"defect": "S on F's site"}, "method": {"name": "r²SCAN supercell at one k-point, searched from several starting structures in PBEsol, corrected for its size, and set against HSE06's band edges, with the energies of the states that are stable or nearly so from a larger supercell of 117 atoms", "program": "VASP 6.6.1, with our DFT code for the band edges and the permittivity, and pydefect 0.10.1 for the correction", "known_error": "Twenty-four acceptors' levels were 0.26 eV from measured ones on average, and mostly too deep; formation energies were 0.5 eV off for Schottky and Frenkel pairs, nearly all in halides, and a like calculation of neutral oxygen vacancies was 0.8 eV off; those tests had no larger supercell, with which 21 acceptors' error fell from 0.22 to 0.16 eV."}, "notes": ["The remaining notes are on the crystal's structure and ground state.", "The gap of a halide in r²SCAN is typically 25 to 35% too narrow, by our tests."], "caution": "Some of these results are doubtful; see the notes after them.", "values": {"host_band_gap_eV": 9.45, "stable_charges": [3, 2, 1, 0, -1], "further_charges_may_be_stable": true, "transition_levels": [{"charges": "+3/+2", "above_valence_band_eV": 2.24, "below_conduction_band_eV": 7.21}, {"charges": "+2/+1", "above_valence_band_eV": 2.59, "below_conduction_band_eV": 6.86}, {"charges": "+1/0", "above_valence_band_eV": 3.64, "below_conduction_band_eV": 5.81}, {"charges": "0/-1", "above_valence_band_eV": 4.83, "below_conduction_band_eV": 4.62}], "formation_energy_with_fermi_level_at_valence_band_top_eV": {"+3": -4.79, "+2": -2.55, "+1": 0.04, "0": 3.68, "-1": 8.51}, "formation_energy_with_fermi_level_in_mid_gap_eV": 3.68, "growth_for_these_energies": {"favours_the_defect": "most", "chemical_potentials_from_elements_at_0_K_eV": {"S": 0.0, "F": -3.91}, "in_equilibrium_with": ["elemental S", "solid CaS from the Materials Project"]}, "unpaired_electrons": {"+3": 0, "+2": 1, "+1": 0, "0": 1, "-1": 0}, "capture_of_a_carrier": {"charge_before": -1, "captures": "hole", "zero_phonon_line_eV": 4.83, "relaxation_energy_eV": 1.42, "mean_phonon_energy_meV": 46, "huang_rhys_factor": 30.8, "classical_barrier_to_nonradiative_capture_eV": 2.05, "emission_peak_if_radiative_eV": 3.41, "emission_width_at_300_K_eV": 0.71}}, "structure": {"cell": {"a": 5.44}, "sites": [["Ca", "4a", 0, 0, 0], ["F", "8c", 0.25, 0.25, 0.25]], "relaxed_in": "r²SCAN", "starting_structure": "a measured one from the Crystallography Open Database"}, "ground_state": {"method": "r²SCAN", "program": "our DFT code", "energy_above_hull_meV_per_atom": 0, "magnetic_order": "none"}, "notes_on_the_results": {"notes": ["Charges from +3 to −1 were calculated, in a supercell of 60 atoms whose images lie 10.2 Å apart. There, at one mean-value k-point, away from Γ, VASP relaxed 13 defect structures with PBEsol, and then, with r²SCAN, the best at each charge that the defect held. A relaxation stops, often at its first step in the second functional, once it is predicted to gain under 4 meV more in the first or 8 meV in the second, and that gain is counted. One that runs out of steps may have up to 50 meV left. The size correction (after Kumagai and Oba) uses a static permittivity of 7.2.", "Aligned by the mean electrostatic potential, HSE06's valence-band top lies 1.03 eV below r²SCAN's, and its conduction-band bottom 0.38 eV above r²SCAN's, whose gap is 8.03 eV with the supercell's settings. Unless it is said below, a deep level stays put while those edges move, so its depth changes by that edge's shift.", "With r²SCAN, VASP also relaxed the states that are stable or nearly so in a larger supercell, of 117 atoms whose images lie 12.8 Å apart, and corrected them likewise. That changed their energies by +0.11 eV at +3, +0.01 eV at +2, −0.01 eV at +1, −0.04 eV at 0 and 0.00 eV at −1. The results include those changes, while the structures, the relaxation that follows a capture and any other state's energy are the first cell's. Counting from the valence-band top, the first cell alone gave (+3/+2) at 2.34 eV; (+2/+1) at 2.61 eV; (+1/0) at 3.67 eV; (0/−1) at 4.78 eV. A still larger cell might move (+3/+2) by up to as much again, either way.", "At a charge of −1, it has 4 Ca at 2.50 Å and 6 F at 2.89 to 2.93 Å, where F had 4 Ca at 2.36 Å and 6 F at 2.72 Å. At a charge of 0, with one unpaired electron and 76% of the atoms' spin on one S, it has 4 Ca at 2.59 Å and 6 F at 2.67 to 2.88 Å, where F had 4 Ca at 2.36 Å and 6 F at 2.72 Å. At a charge of +1, it has 6 F at 2.00 to 2.88 Å, where F had 4 Ca at 2.36 Å and 6 F at 2.72 Å, and 2 F atoms have moved 0.7 Å towards the defect's site. At a charge of +2, with one unpaired electron and 67% of the atoms' spin on one S, it has 6 F at 1.87 to 2.86 Å, where F had 4 Ca at 2.36 Å and 6 F at 2.72 Å, and 2 F atoms have moved 0.7 to 0.9 Å towards the defect's site. At a charge of +3, it has 6 F at 1.90 to 2.89 Å, where F had 4 Ca at 2.36 Å and 6 F at 2.72 Å, and 4 F atoms have moved 0.8 Å towards the defect's site.", "At a charge of −1 the defect can capture a hole from the valence-band top, which frees 4.83 eV. The atoms then move, by 2.5 amu^½ Å in mass-weighted distance, and give 1.42 eV to phonons, so the emission peaks at 3.41 eV. Of that relaxation, 0.67 eV is the correction for the cell's size, mostly for the ions' polarisation beyond it. The motion and its forces are only those within the cell. By the forces that set off that motion, the phonons' mean energy is 46 meV, and so the Huang–Rhys factor is 31. That makes the band 0.60 eV wide at half its height in the cold, and 0.71 eV at 300 K. The two states' parabolas cross 2.0 eV up, which is the classical barrier to capture without light. Any error in HSE06's gap passes into these energies. Stiff modes rule the phonons' mean energy, so the Huang–Rhys factor is a lower bound. The hole is taken from its band's edge, though by this method it first traps itself in this crystal, by 1.76 eV, which would lower the zero-phonon line by as much. In our tests in GaN, this method's emission peaks were 0.15 to 0.9 eV too low.", "F₂ is taken as no richer than at 1000 K and 1 bar, and all else is at 0 K. With the Fermi level less than 1.60 eV above the valence-band top, or less than 0.94 eV below the conduction-band bottom, its energy is below zero, so it would form until it had pushed the Fermi level back.", "The size correction reaches 2.8 eV in the first supercell, so the energy at a charge of +3 is less sure. No charge more positive than +3 was calculated, though it may reach one, so a level may be missing, and the formation energy too high. Only the nearest neighbours are listed, so longer bonds may be left out. HSE06 often makes so wide a gap too narrow, by a few tenths of an eV or, in the widest, by over 2 eV, so levels may lie further from one edge or both than is given, and one just inside the true gap may be missed. The edges' error also passes into the formation energies of charged states, and of those with a shallow or localised carrier.", "The remaining notes are on the crystal's structure and ground state.", "Only estimates put some other structures of this formula higher, so one may still be lower. They rest partly on a stored DFT result in our DFT code's r²SCAN+rVV10, shifted by a fit to the scale of our DFT code's r²SCAN, and partly on a structure that a learned potential relaxed, and DFT didn't."]}, "run_times": {"this_property": ["Our DFT code, r²SCAN single point (3 atoms, 6×6×6 k-mesh): 3 s on 4 vCPUs (AMD EPYC).", "Our DFT code, HSE06 single point with band energies (3 atoms, 5×5×5 k-mesh, bands at 3 k-points): 5 s on 16 vCPUs (AMD EPYC).", "Our DFT code, r²SCAN single point with band energies (3 atoms, 432 k-points, bands at 4 k-points): 3 s on 4 vCPUs (AMD EPYC).", "Our DFT code, r²SCAN DFPT Γ-point phonons, permittivity and Born charges with their ground state (3 atoms, 6×6×6 k-mesh, 6×6×6 k-mesh for the density and further k-points of its own for the field's response): 6 s on 4 vCPUs (AMD EPYC).", "pydefect, finite-size charge corrections, 19 runs: 2 to 4 s each on 4 vCPUs (Intel Xeon), summing to 44 s.", "Its runs, timed or not, include those on the perfect crystal, and any on an element, but not those behind its hull of competing phases."]}}